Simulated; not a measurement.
{"formula": "Si5O(PO4)6", "space_group": "R-3", "property": "point defect", "of": {"defect": "Al on Si's site", "site": ["Si", "6c", 0, 0, 0.4342]}, "method": {"name": "r²SCAN supercell at one k-point, searched from several starting structures in PBEsol, corrected for its size, and set against HSE06's band edges", "program": "VASP 6.6.1, with our DFT code for the band edges and the permittivity, and pydefect 0.10.1 for the correction", "known_error": "Twenty-four acceptors' levels were 0.26 eV from measured ones on average, and mostly too deep, and localised holes were up to 0.8 eV too deep; formation energies were 0.5 eV off for Schottky and Frenkel pairs, nearly all in halides, and a like calculation of neutral oxygen vacancies was 0.8 eV off."}, "notes": ["The remaining notes are on the crystal's structure and ground state.", "The gap in r²SCAN is typically 20 to 30% too narrow, by our tests."], "caution": "Some of these results are doubtful; see the notes after them.", "structure": {"cell": {"a": 7.868, "c": 24.196}, "sites": [["Si", "3a", 0, 0, 0], ["Si", "6c", 0, 0, 0.1799], ["Si", "6c", 0, 0, 0.4342], ["P", "18f", 0.0191, 0.2856, 0.9075], ["O", "3b", 0, 0, 0.5], ["O", "18f", 0.0206, 0.8188, 0.4101], ["O", "18f", 0.0647, 0.2092, 0.9593], ["O", "18f", 0.0804, 0.8742, 0.7783], ["O", "18f", 0.0828, 0.87, 0.1374]], "relaxed_in": "r²SCAN", "starting_structure": "a calculated one from the Materials Project"}, "values": {"host_band_gap_eV": 7.84, "stable_charges": [0, -1], "further_charges_may_be_stable": true, "transition_levels": [{"charges": "0/-1", "above_valence_band_eV": 1.72, "below_conduction_band_eV": 6.12, "kind": "hole localised at the defect"}], "formation_energy_with_fermi_level_at_valence_band_top_eV": {"0": 1.75, "-1": 3.47}, "formation_energy_with_fermi_level_in_mid_gap_eV": -0.45, "growth_for_these_energies": {"favours_the_defect": "most", "chemical_potentials_from_elements_at_0_K_eV": {"Al": -7.49, "Si": -6.92}, "in_equilibrium_with": ["O₂ gas at 1000 K and 1 bar", "solid AlP₃O₉ from the Materials Project", "solid AlPO₄ from the Materials Project"]}, "unpaired_electrons": {"0": 1, "-1": 0}, "capture_of_a_carrier": {"charge_before": 0, "captures": "electron", "zero_phonon_line_eV": 6.12, "relaxation_energy_eV": 1.61, "mean_phonon_energy_meV": 95, "huang_rhys_factor": 16.9, "classical_barrier_to_nonradiative_capture_eV": 3.16, "emission_peak_if_radiative_eV": 4.51, "emission_width_at_300_K_eV": 0.95}}, "ground_state": {"method": "r²SCAN", "program": "our DFT code", "energy_above_hull_meV_per_atom": 0, "magnetic_order": "none"}, "notes_on_the_results": {"notes": ["Charges from +1 to −1 were calculated, in a supercell of 108 atoms whose images lie 9.3 Å apart. There, at one mean-value k-point, away from Γ, VASP relaxed ten defect structures with PBEsol, and then, with r²SCAN, the best at each charge that the defect held. A relaxation stops, often at its first step in the second functional, once it is predicted to gain under 4 meV more in the first or 8 meV in the second, and that gain is counted. One that runs out of steps may have up to 50 meV left. The size correction (after Kumagai and Oba) uses a static permittivity of 5.0 to 5.4 by axis. Of three sites it is on the one that is lowest at a charge of −1, by 0.03 and 0.22 eV in PBEsol. Its other charges were started only there, and on another site its levels may differ.", "Aligned by the mean electrostatic potential, HSE06's valence-band top lies 0.90 eV below r²SCAN's, and its conduction-band bottom 0.26 eV above r²SCAN's, whose gap is 6.69 eV with the supercell's settings. Unless it is said below, a deep level stays put while those edges move, so its depth changes by that edge's shift.", "At the level (0/−1) the hole is localised on a single O (one with 1 P and 1 Si neighbours). Its energy is taken from the orbital that it empties, in the distorted cell with that orbital filled, since r²SCAN would spread it out, and moves with the valence-band top from r²SCAN to HSE06. It isn't known whether the defect can turn positive, since no starting structure put a second hole into the first one's distortion.", "At a charge of −1, it has 4 O at 1.70 to 1.73 Å, where Si had 4 O at 1.59 to 1.62 Å. At a charge of 0 the defect has the localised hole. 73% of its orbital is on one O, with 12% on another O nearby. The first O's bond to P, of 1.52 Å, lengthens by 0.09 Å, and its bond to Si, of 1.74 Å, lengthens by 0.18 Å.", "At a charge of 0 the defect can capture an electron from the conduction-band bottom, which frees 6.12 eV. The atoms then move, by 1.9 amu^½ Å in mass-weighted distance, and give 1.61 eV to phonons, so the emission peaks at 4.51 eV. Of that relaxation, 0.39 eV is the correction for the cell's size, mostly for the ions' polarisation beyond it. The motion and its forces are only those within the cell. By the forces that set off that motion, the phonons' mean energy is 95 meV, and so the Huang–Rhys factor is 17. That makes the band 0.92 eV wide at half its height in the cold, and 0.95 eV at 300 K. The two states' parabolas cross 3.2 eV up, which is the classical barrier to capture without light. Any error in HSE06's gap passes into these energies. Stiff modes rule the phonons' mean energy, so the Huang–Rhys factor is a lower bound. The electron is taken from its band's edge, though by this method it first traps itself in this crystal, by 1.28 eV, which would lower the zero-phonon line by as much. In our tests in GaN, this method's emission peaks were 0.15 to 0.9 eV too low.", "By this method a hole also traps itself in the perfect crystal, by 0.84 eV, so no more than the rest of its depth binds it to the defect.", "O₂ is taken as no richer than at 1000 K and 1 bar, and all else is at 0 K. With the Fermi level less than 4.37 eV below the conduction-band bottom its energy is below zero, so it would form until it had pushed the Fermi level back.", "Only the nearest neighbours are listed, so longer bonds may be left out. HSE06 often makes so wide a gap too narrow, by a few tenths of an eV or, in the widest, by over 2 eV, so levels may lie further from one edge or both than is given, and one just inside the true gap may be missed. The edges' error also passes into the formation energies of charged states, and of those with a shallow or localised carrier."]}, "run_times": {"this_property": ["Our DFT code, r²SCAN single point (36 atoms, 25 k-points): 10 s on 4 vCPUs (AMD EPYC).", "Our DFT code, HSE06 single point with band energies (36 atoms, 16 k-points, bands at 1 k-point): 66 s on 16 vCPUs (AMD EPYC).", "Our DFT code, r²SCAN single point with band energies (36 atoms, 4×4×4 k-mesh, bands at 4 k-points): 8 s on 16 vCPUs (AMD EPYC).", "Our DFT code, r²SCAN DFPT Γ-point phonons, permittivity and Born charges with their ground state (36 atoms, 25 k-points, further k-points of its own for the field's response): 82 s on 16 vCPUs (AMD EPYC).", "pydefect, finite-size charge corrections, 16 runs: 2 to 4 s each on 4 vCPUs (AMD EPYC), summing to 41 s.", "Its runs, timed or not, include those on the perfect crystal, and any on an element, but not those behind its hull of competing phases."]}}